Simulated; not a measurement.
{"series": "Core levels after a step on α-cristobalite SiO₂(101) with 4.9 single silanols per nm²: first HfL₄ binds at O–H and loses L as HL; and in this step H₂O replaces the grafted group's L with OH, releasing HL", "what_changes": "the ligand L", "about": "These values are gathered from the members' own records, and the series may have further members that aren't given here. A pair of members is compared in the methods that have both. The methods disagree on it if two put it in opposite orders, each by more than any stated margin, and it's otherwise too close to tell if one is within that margin. Signs are counted likewise. A percentage is null where the mean size is within the margin. Agreement between methods doesn't show that they're right.", "quantities": [{"quantity": "Hf 4f7/2 binding energy from the clean face's vacuum level, in eV", "methods_and_checks": ["Plane-wave PAW DFT in VASP 6.6.1, as the difference of total energies with and without a core hole, corrected on a surface for the hole's periodic images. Each functional takes the same structure, which r²SCAN+rVV10 in our DFT code relaxed, mostly from a learned potential's proposal. Each element's binding energies are tied to one measured line, so the functionals' agreement on their size shows little, and it's their changes between members that test them. The runs have a frozen core, and on our test molecules r²SCAN's 2p shifts of Al, Si, P and S were on average 6 to 7% larger than all-electron PySCF's, by up to 0.6 eV, and some metals' were off by as large a share or more. A small shift whose initial- and final-state parts nearly cancel can be off by a larger one. A member with unlike atoms of an element gives the sort that its note names. Unless the quantity names an element, that atom can be of another element from one member to the next, as the one that binds comes first. Outside metals each face has its own zero, its vacuum level, so a change of binding energy between faces includes that of their potentials, and spectra wouldn't show it as it stands. Members can differ in their site and coverage, and their own records have the known errors."], "members": [{"member": "Br", "note": "4f7/2 of Hf in Br2HHfO, bonded to O and 2 Br, and to 2 O of the surface; its sort is unchecked against measurements", "r²SCAN": 22.55, "HSE06": 22.56, "PBEsol": 22.16}, {"member": "Cl", "note": "4f7/2 of Hf in Cl2HHfO, bonded to O and 2 Cl, and to 2 O of the surface; its sort is unchecked against measurements", "r²SCAN": 23.31, "HSE06": 23.33, "PBEsol": 22.91}, {"member": "I", "note": "4f7/2 of Hf in HHfI2O, bonded to O and 2 I, and to 2 O of the surface; its sort is unchecked against measurements", "r²SCAN": 22.93, "HSE06": 22.97, "PBEsol": 22.55}, {"member": "NEtMe", "note": "4f7/2 of Hf in C6H17HfN2O, bonded to O and 2 N, and to 2 O of the surface; its sort is unchecked against measurements", "r²SCAN": 21.15, "HSE06": 21.16, "PBEsol": 20.83}, {"member": "NEt₂", "note": "4f7/2 of Hf in C8H21HfN2O, bonded to O and 2 N, and to 2 O of the surface; its sort is unchecked against measurements", "r²SCAN": 21.09, "HSE06": 21.1, "PBEsol": 20.78}, {"member": "OEt", "note": "4f7/2 of Hf in C4H11HfO3, bonded to 3 O, and to 2 O of the surface; its sort is unchecked against measurements", "r²SCAN": 22.26, "HSE06": 22.29, "PBEsol": 21.91}, {"member": "OMe", "note": "4f7/2 of Hf in C2H7HfO3, bonded to 3 O, and to 2 O of the surface; its sort is unchecked against measurements", "r²SCAN": 22.4, "HSE06": 22.42, "PBEsol": 22.04}, {"member": "OiPr", "note": "4f7/2 of Hf in C6H15HfO3, bonded to 3 O, and to 2 O of the surface; its sort is unchecked against measurements", "r²SCAN": 22.23, "HSE06": 22.26, "PBEsol": 21.89}], "agreement": {"margin": 0.1, "all methods": {"on_each_member's_sign": {"agree": 8, "disagree": 0}, "on_each_pair's_order": {"agree": 26, "disagree": 0, "too_close_to_tell": 2}}, "HSE06 against r²SCAN": {"on_each_member's_sign": {"agree": 8, "disagree": 0}, "on_each_pair's_order": {"agree": 26, "disagree": 0, "too_close_to_tell": 2}, "mean_difference": 0.0213, "mean_absolute_difference_as_percent_of_the_mean_size": 0.1, "mean_absolute_difference_in_changes_between_members_as_percent_of_their_mean_size": 1.4}, "PBEsol against r²SCAN": {"on_each_member's_sign": {"agree": 8, "disagree": 0}, "on_each_pair's_order": {"agree": 26, "disagree": 0, "too_close_to_tell": 2}, "mean_difference": -0.356, "mean_absolute_difference_as_percent_of_the_mean_size": 1.6, "mean_absolute_difference_in_changes_between_members_as_percent_of_their_mean_size": 4.3}}}, {"quantity": "O 1s binding energy from the clean face's vacuum level, in eV", "methods_and_checks": ["Plane-wave PAW DFT in VASP 6.6.1, as the difference of total energies with and without a core hole, corrected on a surface for the hole's periodic images. Each functional takes the same structure, which r²SCAN+rVV10 in our DFT code relaxed, mostly from a learned potential's proposal. Each element's binding energies are tied to one measured line, so the functionals' agreement on their size shows little, and it's their changes between members that test them. The runs have a frozen core, and on our test molecules r²SCAN's 2p shifts of Al, Si, P and S were on average 6 to 7% larger than all-electron PySCF's, by up to 0.6 eV, and some metals' were off by as large a share or more. A small shift whose initial- and final-state parts nearly cancel can be off by a larger one. A member with unlike atoms of an element gives the sort that its note names. Unless the quantity names an element, that atom can be of another element from one member to the next, as the one that binds comes first. Outside metals each face has its own zero, its vacuum level, so a change of binding energy between faces includes that of their potentials, and spectra wouldn't show it as it stands. Members can differ in their site and coverage, and their own records have the known errors."], "members": [{"member": "Br", "note": "1s of O in Br2HHfO, bonded to H and Hf; its sort is unchecked against measurements", "r²SCAN": 536.94, "HSE06": 536.93, "PBEsol": 536.95}, {"member": "Cl", "note": "1s of O in Cl2HHfO, bonded to H and Hf; its sort is unchecked against measurements", "r²SCAN": 538.05, "HSE06": 538.04, "PBEsol": 538.07}, {"member": "I", "note": "1s of O in HHfI2O, bonded to H and Hf; its sort is unchecked against measurements", "r²SCAN": 537.86, "HSE06": 537.85, "PBEsol": 537.87}, {"member": "NEtMe", "note": "1s of O in C6H17HfN2O, bonded to H and Hf; its sort is unchecked against measurements", "r²SCAN": 537.12, "HSE06": 537.1, "PBEsol": 537.13}, {"member": "NEt₂", "note": "1s of O in C8H21HfN2O, bonded to H and Hf; its sort is unchecked against measurements", "r²SCAN": 537.05, "HSE06": 537.04, "PBEsol": 537.07}, {"member": "OEt", "note": "1s of O in C4H11HfO3, bonded to C and Hf; its sort is unchecked against measurements", "r²SCAN": 537.02, "HSE06": 536.99, "PBEsol": 537.13}, {"member": "OMe", "note": "1s of O in C2H7HfO3, bonded to C and Hf; its sort is unchecked against measurements", "r²SCAN": 537.18, "HSE06": 537.16, "PBEsol": 537.3}, {"member": "OiPr", "note": "1s of O in C6H15HfO3, bonded to H and Hf; its sort is unchecked against measurements", "r²SCAN": 537.61, "HSE06": 537.6, "PBEsol": 537.64}], "agreement": {"margin": 0.1, "all methods": {"on_each_member's_sign": {"agree": 8, "disagree": 0}, "on_each_pair's_order": {"agree": 23, "disagree": 0, "too_close_to_tell": 5}}, "HSE06 against r²SCAN": {"on_each_member's_sign": {"agree": 8, "disagree": 0}, "on_each_pair's_order": {"agree": 23, "disagree": 0, "too_close_to_tell": 5}, "mean_difference": -0.015, "mean_absolute_difference_as_percent_of_the_mean_size": 0.0, "mean_absolute_difference_in_changes_between_members_as_percent_of_their_mean_size": 1.6}, "PBEsol against r²SCAN": {"on_each_member's_sign": {"agree": 8, "disagree": 0}, "on_each_pair's_order": {"agree": 23, "disagree": 0, "too_close_to_tell": 5}, "mean_difference": 0.0413, "mean_absolute_difference_as_percent_of_the_mean_size": 0.0, "mean_absolute_difference_in_changes_between_members_as_percent_of_their_mean_size": 9.7}}}, {"quantity": "shift from the substrate's own line, of a surface atom that the species has changed, in eV", "methods_and_checks": ["Plane-wave PAW DFT in VASP 6.6.1, as the difference of total energies with and without a core hole, corrected on a surface for the hole's periodic images. Each functional takes the same structure, which r²SCAN+rVV10 in our DFT code relaxed, mostly from a learned potential's proposal. Each element's binding energies are tied to one measured line, so the functionals' agreement on their size shows little, and it's their changes between members that test them. The runs have a frozen core, and on our test molecules r²SCAN's 2p shifts of Al, Si, P and S were on average 6 to 7% larger than all-electron PySCF's, by up to 0.6 eV, and some metals' were off by as large a share or more. A small shift whose initial- and final-state parts nearly cancel can be off by a larger one. A member with unlike atoms of an element gives the sort that its note names. Unless the quantity names an element, that atom can be of another element from one member to the next, as the one that binds comes first. Outside metals each face has its own zero, its vacuum level, so a change of binding energy between faces includes that of their potentials, and spectra wouldn't show it as it stands. Members can differ in their site and coverage, and their own records have the known errors."], "members": [{"member": "Br", "note": "1s of surface O bonded to Si, and to Hf of the species; its sort is unchecked against measurements", "r²SCAN": -0.96, "HSE06": -0.96, "PBEsol": -0.91}, {"member": "Cl", "note": "1s of surface O bonded to Si, and to Hf of the species; its sort is unchecked against measurements", "r²SCAN": -0.55, "HSE06": -0.54, "PBEsol": -0.5}, {"member": "I", "note": "1s of surface O bonded to Si, and to Hf of the species; its sort is unchecked against measurements", "r²SCAN": -0.74, "HSE06": -0.73, "PBEsol": -0.69}, {"member": "NEtMe", "note": "1s of surface O bonded to Si, and to Hf of the species; its sort is unchecked against measurements", "r²SCAN": -1.57, "HSE06": -1.57, "PBEsol": -1.51}, {"member": "NEt₂", "note": "1s of surface O bonded to Si, and to Hf of the species; its sort is unchecked against measurements", "r²SCAN": -1.59, "HSE06": -1.58, "PBEsol": -1.53}, {"member": "OEt", "note": "1s of surface O bonded to Si, and to Hf of the species; its sort is unchecked against measurements", "r²SCAN": -1.02, "HSE06": -1.01, "PBEsol": -0.96}, {"member": "OMe", "note": "1s of surface O bonded to Si, and to Hf of the species; its sort is unchecked against measurements", "r²SCAN": -0.97, "HSE06": -0.95, "PBEsol": -0.91}, {"member": "OiPr", "note": "1s of surface O bonded to Si, and to Hf of the species; its sort is unchecked against measurements", "r²SCAN": -1.01, "HSE06": -1.0, "PBEsol": -0.95}], "agreement": {"margin": 0.1, "all methods": {"on_each_member's_sign": {"agree": 8, "disagree": 0}, "on_each_pair's_order": {"agree": 21, "disagree": 0, "too_close_to_tell": 7}}, "HSE06 against r²SCAN": {"on_each_member's_sign": {"agree": 8, "disagree": 0}, "on_each_pair's_order": {"agree": 21, "disagree": 0, "too_close_to_tell": 7}, "mean_difference": 0.00875, "mean_absolute_difference_as_percent_of_the_mean_size": 0.8, "mean_absolute_difference_in_changes_between_members_as_percent_of_their_mean_size": 1.6}, "PBEsol against r²SCAN": {"on_each_member's_sign": {"agree": 8, "disagree": 0}, "on_each_pair's_order": {"agree": 21, "disagree": 0, "too_close_to_tell": 7}, "mean_difference": 0.0563, "mean_absolute_difference_as_percent_of_the_mean_size": 5.4, "mean_absolute_difference_in_changes_between_members_as_percent_of_their_mean_size": 1.3}}}, {"quantity": "N 1s binding energy from the clean face's vacuum level, in eV", "methods_and_checks": ["Plane-wave PAW DFT in VASP 6.6.1, as the difference of total energies with and without a core hole, corrected on a surface for the hole's periodic images. Each functional takes the same structure, which r²SCAN+rVV10 in our DFT code relaxed, mostly from a learned potential's proposal. Each element's binding energies are tied to one measured line, so the functionals' agreement on their size shows little, and it's their changes between members that test them. The runs have a frozen core, and on our test molecules r²SCAN's 2p shifts of Al, Si, P and S were on average 6 to 7% larger than all-electron PySCF's, by up to 0.6 eV, and some metals' were off by as large a share or more. A small shift whose initial- and final-state parts nearly cancel can be off by a larger one. A member with unlike atoms of an element gives the sort that its note names. Unless the quantity names an element, that atom can be of another element from one member to the next, as the one that binds comes first. Outside metals each face has its own zero, its vacuum level, so a change of binding energy between faces includes that of their potentials, and spectra wouldn't show it as it stands. Members can differ in their site and coverage, and their own records have the known errors."], "members": [{"member": "NEtMe", "note": "1s of N in C6H17HfN2O, bonded to 2 C and Hf; its sort is unchecked against measurements", "r²SCAN": 402.72, "HSE06": 402.76, "PBEsol": 402.9}, {"member": "NEt₂", "note": "1s of N in C8H21HfN2O, bonded to 2 C and Hf; its sort is unchecked against measurements", "r²SCAN": 402.57, "HSE06": 402.62, "PBEsol": 402.76}], "agreement": {"margin": 0.1, "all methods": {"on_each_member's_sign": {"agree": 2, "disagree": 0}, "on_each_pair's_order": {"agree": 1, "disagree": 0}}, "HSE06 against r²SCAN": {"on_each_member's_sign": {"agree": 2, "disagree": 0}, "on_each_pair's_order": {"agree": 1, "disagree": 0}, "mean_difference": 0.045, "mean_absolute_difference_as_percent_of_the_mean_size": 0.0, "mean_absolute_difference_in_changes_between_members_as_percent_of_their_mean_size": 6.7}, "PBEsol against r²SCAN": {"on_each_member's_sign": {"agree": 2, "disagree": 0}, "on_each_pair's_order": {"agree": 1, "disagree": 0}, "mean_difference": 0.185, "mean_absolute_difference_as_percent_of_the_mean_size": 0.0, "mean_absolute_difference_in_changes_between_members_as_percent_of_their_mean_size": 6.7}}}, {"quantity": "C 1s binding energy from the clean face's vacuum level, in eV", "methods_and_checks": ["Plane-wave PAW DFT in VASP 6.6.1, as the difference of total energies with and without a core hole, corrected on a surface for the hole's periodic images. Each functional takes the same structure, which r²SCAN+rVV10 in our DFT code relaxed, mostly from a learned potential's proposal. Each element's binding energies are tied to one measured line, so the functionals' agreement on their size shows little, and it's their changes between members that test them. The runs have a frozen core, and on our test molecules r²SCAN's 2p shifts of Al, Si, P and S were on average 6 to 7% larger than all-electron PySCF's, by up to 0.6 eV, and some metals' were off by as large a share or more. A small shift whose initial- and final-state parts nearly cancel can be off by a larger one. A member with unlike atoms of an element gives the sort that its note names. Unless the quantity names an element, that atom can be of another element from one member to the next, as the one that binds comes first. Outside metals each face has its own zero, its vacuum level, so a change of binding energy between faces includes that of their potentials, and spectra wouldn't show it as it stands. Members can differ in their site and coverage, and their own records have the known errors."], "members": [{"member": "NEtMe", "note": "1s of C in C6H17HfN2O, bonded to 2 H, N and C; its sort is unchecked against measurements", "r²SCAN": 290.58, "HSE06": 290.62, "PBEsol": 290.58}, {"member": "NEt₂", "note": "1s of C in C8H21HfN2O, bonded to 2 H, N and C; its sort is unchecked against measurements", "r²SCAN": 290.54, "HSE06": 290.58, "PBEsol": 290.55}, {"member": "OEt", "note": "1s of C in C4H11HfO3, bonded to 2 H, O and C; its sort is unchecked against measurements", "r²SCAN": 291.77, "HSE06": 291.81, "PBEsol": 291.73}, {"member": "OMe", "note": "1s of C in C2H7HfO3, bonded to 3 H and O; its sort is unchecked against measurements", "r²SCAN": 291.91, "HSE06": 291.94, "PBEsol": 291.83}, {"member": "OiPr", "note": "1s of C in C6H15HfO3, bonded to H, O and 2 C; its sort is unchecked against measurements", "r²SCAN": 291.99, "HSE06": 292.05, "PBEsol": 292.01}], "agreement": {"margin": 0.1, "all methods": {"on_each_member's_sign": {"agree": 5, "disagree": 0}, "on_each_pair's_order": {"agree": 7, "disagree": 0, "too_close_to_tell": 3}}, "HSE06 against r²SCAN": {"on_each_member's_sign": {"agree": 5, "disagree": 0}, "on_each_pair's_order": {"agree": 8, "disagree": 0, "too_close_to_tell": 2}, "mean_difference": 0.042, "mean_absolute_difference_as_percent_of_the_mean_size": 0.0, "mean_absolute_difference_in_changes_between_members_as_percent_of_their_mean_size": 1.4}, "PBEsol against r²SCAN": {"on_each_member's_sign": {"agree": 5, "disagree": 0}, "on_each_pair's_order": {"agree": 7, "disagree": 0, "too_close_to_tell": 3}, "mean_difference": -0.018, "mean_absolute_difference_as_percent_of_the_mean_size": 0.0, "mean_absolute_difference_in_changes_between_members_as_percent_of_their_mean_size": 5.9}}}]}